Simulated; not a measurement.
{"material": "amorphous Ti₆₀Nb₂₆Hf₁₄ oxide", "family": "optical oxide films and glasses", "design": {"base": "Ti", "second": "Hf", "second_percent": 14, "third": "Nb", "third_percent": 26, "fourth": null, "fourth_percent": 0}, "nominal_atomic_percent": {"Hf": 4.47, "Nb": 8.31, "O": 68.05, "Ti": 19.17}, "method": "One cell of this glass, which learned potentials quenched from the melt and DFT then relaxed. One cell's values scatter about the glass's. Springs kept the hot anions from pairing. So fast a quench leaves more disorder than a real glass has, and the composition may really crystallise or unmix. VASP then calculated the cells in r²SCAN+rVV10 at one k-point, without spin. A learned potential proposes how the ions follow a strain or a field, and directions in which it slides are pinned. That can leave one cell's modulus a fifth too high. The moduli are Voigt's averages, an upper bound. Neighbours are counted within 1.32 times the cation's usual distance to its three nearest anions, and their means are over the cations. The mean bond length averages each kind of bond's median. The formation energy is from the elements' crystals and molecules, with no correction. The electrons' responses are plain r²SCAN's. The spectrum is of independent electrons on a finer mesh, with the empty bands raised by HSE06's shift. Tauc's line is fitted where α is 30,000 to 200,000 per cm, and no gap is given where it ends well below the cells' lowest transitions. The index is at 633 nm, from ε∞ in a finite field, with that spectrum's dispersion.", "check_against_measurements": {"summary": "Against measurements on dense films and bulk glasses of oxides and oxynitrides, this method's mean error, and its root-mean-square error in a change, were: density 1% low and 5% (45 cases); Young's modulus 18% low and 21% (29 cases); index 1% high and 3% (34 cases); dielectric constant κ 3% low and 37% (76 cases); Tauc gap 13% low and 23% (31 cases, and 1 with no value). Over amorphous materials of all sorts, they were 1% high and 2% for 50 bond lengths, and 1% high and 13% for 53 coordination numbers. No formation energy or thermal conductivity was compared.", "properties": {"density": {"bar": "met", "least_change_taken_as_resolved": "12%"}, "Young's modulus": {"bar": "missed, with an error in a change of 21% (23% among films), against a bar of 11% and 64% for predicting no change", "least_change_taken_as_resolved": "26%"}, "refractive index": {"bar": "missed, with an error in a change of 4.1% among films, against a bar of 3.5% and 19% for predicting no change", "least_change_taken_as_resolved": "7%"}, "dielectric constant κ": {"bar": "missed, with an error in a change of 37% (45% among films), against a bar of 15% and 90% for predicting no change", "least_change_taken_as_resolved": "57%"}, "Tauc gap": {"bar": "missed, with an error in a change of 23%, against a bar of 9% and 39% for predicting no change", "least_change_taken_as_resolved": "26%"}, "mean bond length": {"bar": "missed, with an error in a change of 2.7% among films, against a bar of 2% and 22% for predicting no change", "least_change_taken_as_resolved": "4%"}, "mean coordination number": {"bar": "missed, with an error in a change of 13% (15% among films), against a bar of 10% and 69% for predicting no change", "least_change_taken_as_resolved": "17%"}}}, "atoms_in_the_cell": {"Hf": 5, "Nb": 8, "O": 68, "Ti": 19}, "density_g_per_cm3": 5.055, "youngs_modulus_gpa": 129.347, "mean_coordination": 6.031, "mean_bond_length_angstrom": 2.014, "formation_energy_ev_per_atom": -3.228, "static_dielectric_constant": 31.107, "refractive_index": 2.348, "tauc_gap_ev": 3.955, "bulk_modulus_gpa": 106.664, "shear_modulus_gpa": 49.83, "electronic_dielectric_constant": 5.207, "hse06_gap_between_levels_at_gamma_ev": 3.981, "failures": [], "structure_from_the_learned_potential": {"cubic_cell_side_angstrom": 10.594, "positions_angstrom": {"Hf": [[8.024, 9.892, 7.934], [4.341, 3.71, 3.038], [7.271, 3.604, 0.581], [6.253, 0.648, 5.33], [10.072, 10.068, 0.115]], "Nb": [[7.722, 7.442, 10.31], [0.284, 4.071, 10.227], [1.855, 0.437, 2.849], [3.034, 7.004, 2.751], [6.304, 0.094, 0.235], [2.815, 2.44, 0.425], [9.556, 3.894, 6.68], [8.1, 6.308, 4.937]], "O": [[3.164, 1.919, 2.452], [4.56, 7.879, 6.979], [4.311, 1.222, 6.039], [1.343, 6.631, 3.974], [6.752, 1.804, 10.42], [0.929, 10.423, 8.89], [8.385, 5.862, 9.199], [4.292, 3.364, 0.88], [5.191, 4.879, 4.598], [2.361, 3.778, 9.51], [8.069, 0.397, 6.181], [6.768, 6.335, 6.353], [1.657, 8.607, 5.644], [6.203, 4.245, 9.646], [6.928, 9.244, 9.699], [2.946, 6.054, 8.908], [7.287, 10.346, 3.667], [9.423, 6.105, 6.553], [4.696, 5.943, 2.234], [6.079, 6.883, 9.252], [0.831, 7.731, 8.211], [2.387, 0.431, 0.807], [1.074, 1.616, 4.03], [1.544, 8.931, 2.838], [9.229, 3.916, 0.333], [1.319, 3.401, 1.115], [4.922, 5.307, 7.618], [2.194, 2.736, 7.066], [10.0, 2.123, 7.007], [4.564, 2.801, 8.132], [9.388, 7.547, 4.395], [10.561, 4.586, 8.177], [10.582, 0.471, 1.832], [8.666, 8.034, 8.44], [0.177, 2.263, 9.532], [3.769, 7.298, 4.766], [8.91, 1.863, 4.374], [2.916, 5.262, 6.296], [2.755, 1.355, 9.179], [9.263, 8.242, 0.404], [8.208, 10.494, 1.178], [2.309, 6.701, 1.093], [7.898, 3.838, 7.631], [8.185, 2.345, 2.161], [6.639, 8.006, 1.504], [6.09, 0.231, 7.511], [3.488, 8.344, 9.698], [1.093, 0.602, 6.36], [5.514, 10.56, 1.875], [4.643, 0.09, 9.781], [3.051, 3.209, 4.682], [5.242, 9.54, 4.861], [3.073, 9.921, 7.432], [2.896, 10.545, 4.395], [8.001, 5.347, 3.262], [2.754, 4.968, 3.103], [8.266, 4.271, 5.238], [4.206, 8.481, 2.572], [6.121, 2.385, 4.273], [6.638, 7.347, 3.929], [10.034, 10.084, 4.123], [7.418, 5.814, 0.802], [1.262, 8.897, 0.032], [6.312, 3.988, 2.314], [9.885, 9.592, 6.796], [0.327, 6.042, 10.07], [0.348, 4.19, 5.264], [8.994, 0.269, 9.23]], "Ti": [[5.947, 9.052, 2.994], [1.914, 4.861, 4.811], [8.819, 0.623, 2.777], [2.551, 1.643, 5.427], [1.03, 9.348, 7.257], [4.853, 6.081, 5.81], [6.793, 5.138, 8.284], [4.442, 1.005, 7.956], [3.65, 8.974, 5.705], [1.801, 7.207, 10.013], [7.629, 3.29, 3.702], [3.307, 4.174, 7.957], [1.057, 1.645, 8.106], [0.494, 8.287, 4.2], [9.891, 6.567, 8.256], [2.678, 10.063, 9.829], [6.493, 6.208, 2.36], [4.415, 7.135, 8.623], [9.856, 0.643, 5.529]]}}, "structure_relaxed_by_dft": {"cubic_cell_side_angstrom": 10.607, "positions_angstrom": {"Hf": [[8.026, 9.893, 7.94], [4.344, 3.717, 3.034], [7.298, 3.612, 0.603], [6.243, 0.646, 5.347], [10.104, 10.092, 0.098]], "Nb": [[7.719, 7.458, 10.327], [0.302, 4.069, 10.243], [1.857, 0.441, 2.839], [3.05, 7.005, 2.752], [6.34, 0.105, 0.231], [2.841, 2.44, 0.416], [9.559, 3.894, 6.702], [8.108, 6.31, 4.949]], "O": [[3.189, 1.917, 2.446], [4.528, 7.875, 6.997], [4.3, 1.196, 6.059], [1.37, 6.64, 4.009], [6.767, 1.824, 10.444], [0.914, 10.444, 8.906], [8.4, 5.856, 9.226], [4.285, 3.406, 0.875], [5.199, 4.906, 4.592], [2.336, 3.759, 9.507], [8.064, 0.378, 6.179], [6.766, 6.378, 6.334], [1.666, 8.642, 5.65], [6.213, 4.25, 9.679], [6.92, 9.26, 9.702], [2.959, 6.047, 8.946], [7.283, 10.385, 3.671], [9.421, 6.098, 6.567], [4.697, 5.952, 2.217], [6.093, 6.883, 9.253], [0.821, 7.745, 8.221], [2.383, 0.447, 0.799], [1.096, 1.634, 4.025], [1.543, 8.936, 2.856], [9.259, 3.925, 0.331], [1.325, 3.359, 1.115], [4.941, 5.309, 7.626], [2.196, 2.752, 7.064], [10.009, 2.115, 7.014], [4.562, 2.819, 8.147], [9.398, 7.545, 4.404], [10.556, 4.588, 8.196], [0.002, 0.451, 1.843], [8.637, 8.021, 8.41], [0.162, 2.262, 9.54], [3.782, 7.319, 4.776], [8.933, 1.866, 4.388], [2.929, 5.273, 6.31], [2.759, 1.345, 9.163], [9.283, 8.261, 0.338], [8.24, 10.508, 1.182], [2.302, 6.73, 1.1], [7.893, 3.837, 7.625], [8.205, 2.355, 2.176], [6.658, 8.02, 1.48], [6.087, 0.226, 7.524], [3.494, 8.356, 9.699], [1.114, 0.605, 6.378], [5.54, 10.562, 1.86], [4.644, 0.118, 9.809], [3.091, 3.216, 4.697], [5.244, 9.55, 4.864], [3.068, 9.915, 7.473], [2.901, 10.569, 4.394], [7.988, 5.347, 3.261], [2.757, 4.97, 3.102], [8.293, 4.284, 5.236], [4.221, 8.489, 2.58], [6.13, 2.383, 4.3], [6.669, 7.39, 3.902], [10.051, 10.107, 4.142], [7.428, 5.813, 0.804], [1.274, 8.916, 0.026], [6.309, 3.977, 2.326], [9.905, 9.627, 6.828], [0.336, 6.048, 10.075], [0.368, 4.186, 5.297], [8.986, 0.259, 9.246]], "Ti": [[5.959, 9.061, 3.007], [1.927, 4.857, 4.823], [8.836, 0.623, 2.789], [2.54, 1.648, 5.42], [1.034, 9.36, 7.286], [4.852, 6.096, 5.819], [6.788, 5.134, 8.317], [4.444, 1.009, 7.971], [3.646, 8.99, 5.719], [1.797, 7.215, 10.021], [7.629, 3.3, 3.716], [3.315, 4.184, 7.964], [1.059, 1.656, 8.11], [0.503, 8.283, 4.212], [9.883, 6.567, 8.274], [2.695, 10.078, 9.84], [6.502, 6.227, 2.352], [4.418, 7.139, 8.646], [9.852, 0.646, 5.552]]}}, "run_times": ["melt and quench on the learned potential PET-MAD-S 1.6, 6 runs (97 to 100 atoms): 7,473 to 8,777 s each on 4 vCPUs (AMD EPYC).", "r²SCAN+rVV10 relaxation in VASP, 6 runs (97 to 100 atoms): 359 to 3,126 s each on 16 vCPUs (AMD EPYC, Intel Xeon).", "r²SCAN response to a field in VASP, 4 runs (97 to 100 atoms): 1,277 to 3,351 s each on 16 vCPUs (AMD EPYC, Intel Xeon).", "r²SCAN+rVV10 force constants in VASP, 4 runs (97 to 100 atoms): 609 to 2,626 s each on 16 vCPUs (AMD EPYC, Intel Xeon).", "r²SCAN+rVV10 elastic constants in VASP, 5 runs (97 to 100 atoms): 923 to 1,099 s each on 16 vCPUs (AMD EPYC, Intel Xeon).", "HSE06 levels in VASP, 4 runs (97 to 100 atoms): 223 to 320 s each on 16 vCPUs (AMD EPYC, Intel Xeon).", "r²SCAN optical spectrum in VASP, 4 runs (97 to 100 atoms): 583 to 724 s each on 16 vCPUs (AMD EPYC, Intel Xeon).", "r²SCAN+rVV10 elastic constants in VASP, with no result: 1,187 s on 16 vCPUs (Intel Xeon)."]}